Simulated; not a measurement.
{"formula": "CeMoBO6", "space_group": "P2_1/c", "property": "Bader charges", "method": {"name": "r²SCAN+U (U = 1 eV on Ce and 2.7 eV on Mo), with Bader's analysis of the density", "program": "our DFT code", "known_error": "In our tests on over 100 crystals, our DFT code's and VASP's mean charges of an element differed by 0.01 e in the median, and by about 0.3 e at most, in perchlorates, where our DFT code's match a calculation with all the electrons."}, "notes": ["Sites are numbered by element in the order of the structure's list, and are given only where an element's atoms differ by 0.05 e or more.", "A Bader charge is not an oxidation state: in a salt it's usually smaller, and in an alloy it also counts how the atoms share the space.", "Our own script averages the atoms' charges, and gives any maximum of the density on a bond between two like atoms of a non-metal or metalloid to those atoms.", "The remaining notes are on the crystal's structure and ground state.", "In our tests on UO₂, CeO₂ and CeF₃, the gap in r²SCAN+U was about 1 to 3 eV too narrow (against the measured gaps in Chen and Kaltsoyannis, J. Phys. Chem. C 126, 11426, 2022; Lukens et al., Chemical Science, 2023; and Itoh et al., Journal of Luminescence, 2009).", "r²SCAN+U can choose the wrong magnetic order, or give one to a crystal that really has none."], "caution": "The crystal's structure or ground state is in some doubt; see the notes after the results.", "structure": {"cell": {"a": 10.28, "b": 4.15, "c": 11.983, "beta": 116.47}, "sites": [["Ce", "4e", 0.1969, 0.2123, 0.032], ["Mo", "4e", 0.3544, 0.6944, 0.8185], ["B", "4e", 0.0027, 0.6649, 0.8085], ["O", "4e", 0.0028, 0.7299, 0.4135], ["O", "4e", 0.0308, 0.1603, 0.2999], ["O", "4e", 0.2579, 0.7174, 0.1515], ["O", "4e", 0.2638, 0.7214, 0.4119], ["O", "4e", 0.3374, 0.226, 0.3008], ["O", "4e", 0.4584, 0.2299, 0.1066]], "relaxed_in": "r²SCAN+U (U = 1 eV on Ce and 2.7 eV on Mo)", "starting_structure": "a measured one from the Crystallography Open Database"}, "values": {"mean_charges_e": {"Ce": 2.3, "Mo": 2.81, "B": 2.43, "O": -1.26}, "charges_of_unlike_sites_e": {"O1": -1.55, "O2": -1.65, "O3": -1.15, "O4": -1.1, "O5": -1.05, "O6": -1.04}, "mean_basin_volumes_Å3": {"Ce": 17.1, "Mo": 10.1, "B": 1.4, "O": 14.3}}, "ground_state": {"method": "r²SCAN+U", "program": "our DFT code", "energy_above_hull_meV_per_atom": 5, "magnetic_order": "ferromagnetic", "kind_of_order_is_decided_in_this_method": false}, "notes_on_the_results": {"notes": ["The remaining notes are on the crystal's structure and ground state.", "One compound that might be among its lowest competing phases, CeMo₁₆O₄₄ (space group R-3, with 61 atoms in its primitive cell), went uncalculated, so the energy above the hull may be too low.", "The magnetic order is undecided, since the lowest states are too close to rank with confidence."]}, "run_times": {"this_property": ["Our DFT code, r²SCAN+U single point with Bader charges (36 atoms, 96 k-points, spin-polarised): 1.9 min on 16 vCPUs (AMD EPYC)."]}}